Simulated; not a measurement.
{"formula": "LiTl2SbS4", "space_group": "I-4", "property": "relaxed structure and formation energy", "method": {"name": "r²SCAN+rVV10", "program": "our DFT code"}, "notes": ["A learned potential took the relaxation's first steps, and DFT finished it. No distortion of lower symmetry was looked for, except any that an order of spins or orbitals brings, so the crystal may be unstable against one.", "The values with spin–orbit coupling rest on a further run, with no atom moved. All the others leave it out. In our tests on six compounds, our DFT code and VASP differed by 0.01 eV per atom on average in the coupling's effect on the formation energy.", "The hull is built from a list of measured and predicted phases of these elements, in the same method. Most of those were relaxed by a learned potential and then loosely by DFT, which in a few left the potential's cell as it was.", "Without spin–orbit coupling, which lowers free atoms of Tl, Pb, Bi and Po, the cohesive energy is too high.", "A label such as Tl1 counts that element's sites, in the structure's order.", "The formation energy is relative to bcc Li, hcp Tl, rhombohedral Sb and orthorhombic S₈.", "Our list of phases has no other structure of this formula, so none was compared.", "The gap in r²SCAN+rVV10 is typically 20 to 30% too narrow, by our tests."], "structure": {"cell": {"a": 7.291, "c": 7.956}, "sites": [["Li", "2a", 0, 0, 0], ["Tl", "2b", 0, 0, 0.5], ["Tl", "2c", 0, 0.5, 0.25], ["Sb", "2d", 0, 0.5, 0.75], ["S", "8g", 0.1539, 0.2734, 0.9053]], "relaxed_in": "r²SCAN+rVV10", "before_relaxation": {"source": "a calculated one from the Alexandria database", "space_group": "I-4", "cell": {"a": 7.378, "c": 8.269}, "sites": [["Li", "2a", 0, 0, 0], ["Tl", "2b", 0, 0, 0.5], ["Tl", "2c", 0, 0.5, 0.25], ["Sb", "2d", 0, 0.5, 0.75], ["S", "8g", 0.1514, 0.2759, 0.9054]]}}, "values": {"formation_energy_eV_per_atom": -0.553, "energy_above_hull_meV_per_atom": 34, "cohesive_energy_eV_per_atom": 3.23, "band_gap_eV": 1.92, "gap_is_direct": false, "least_direct_gap_eV": 2.12, "density_g_per_cm3": 5.23, "volume_Å3_per_atom": 26.43, "magnetic_order": "none", "formation_energy_with_spin_orbit_eV_per_atom": -0.511, "band_gap_with_spin_orbit_eV": 1.86, "least_direct_gap_with_spin_orbit_eV": 2.08, "dimensions_of_bonding": 3, "is_polar": false, "nearest_neighbours_Å": {"Sb–S": 2.35, "Li–S": 2.41, "Tl–S": 3.11}, "neighbours": {"Li": "4 S at 2.41 Å [LiS₄, with angles of 96 and 144°]", "Tl1": "4 S at 3.11 Å [TlS₄, with angles of 93 and 152°]", "Tl2": "8 S (4 at 3.39 and 4 at 3.44 Å) [distorted TlS₈ triangular dodecahedron]", "Sb": "4 S at 2.35 Å [SbS₄ tetrahedron, angles 106 to 117°]", "S": "1 Sb at 2.35 Å, 1 Li at 2.41 Å and 3 Tl (1 at 3.11, 1 at 3.39 and 1 at 3.44 Å)"}, "shortest_distances_of_other_pairs_Å": {"Li–Tl": 3.98, "Tl–Sb": 3.98}, "lowest_mixture_of_other_formulas": [{"formula": "Tl3SbS4", "space_group": "P-1", "share_of_atoms": 0.667, "formation_energy_eV_per_atom": -0.387, "structure_is_from": "the Materials Project"}, {"formula": "Li3SbS4", "space_group": "Pmn2_1", "share_of_atoms": 0.333, "formation_energy_eV_per_atom": -0.987, "structure_is_from": "the Materials Project"}], "energy_above_that_mixture_meV_per_atom": 34}, "notes_on_the_results": {"notes": ["Through its 4 S, Li shares edges with 4 Tl, and corners with 4 Tl and 4 Sb. Through its 4 S, Tl1 shares edges with 4 Tl, and corners with 4 Li and 4 Sb. Through its 8 S, Tl2 shares edges with 4 Li, 4 Tl and 2 Sb, and corners with 8 Tl and 4 Sb. Through its 4 S, Sb shares edges with 2 Tl, and corners with 4 Li and 8 Tl.", "No moments survive from a start with parallel spins.", "The band gap is indirect, from a point near k = (0, 0, 0.72) to the zone-boundary point k = (0.5, 0.5, 0.5). The least direct gap lies at a point near k = (0, 0, 0.79). Here k is in the reciprocal axes of the conventional cell."], "on_the_method": {"known_error": "On compounds with a large volume per atom in our tests, it missed measured formation enthalpies by 0.06 eV per atom and volumes by 1.7% on average. Its competing phases and elements may have used any of our builds. Put on one zero, their energies agreed within 0.13 meV per atom in nine of ten, but about one magnetic run in fifty ended in another state."}}, "run_times": {"relaxation_and_ground_state": ["The learned potential PET-MAD, first guess at the structure, which DFT may not use (8 atoms): 15 s on 4 vCPUs (AMD EPYC).", "Our DFT code, r²SCAN+rVV10 single point, 2 runs (8 atoms): 8 s (3×3×3 k-mesh) and 14 s (45 k-points, spin-polarised) on 4 vCPUs (Intel Xeon).", "Our DFT code, r²SCAN+rVV10 relaxation (8 atoms, 45 k-points, 7 steps): 22 s on 4 vCPUs (Intel Xeon).", "Our DFT code, r²SCAN+rVV10 relaxation (8 atoms, 192 k-points, 2 steps): 5 s on 16 vCPUs (AMD EPYC).", "Our DFT code, r²SCAN+rVV10 single point with band energies, 2 runs (8 atoms, 4×4×4 k-mesh): 8 s (bands at 11 k-points) and 16 s (bands at 44 k-points) on 4 vCPUs (Intel Xeon).", "Our DFT code, r²SCAN+rVV10+SOC single point with band energies (8 atoms, 3×3×3 k-mesh, bands at 11 k-points): 14 s on 16 vCPUs (AMD EPYC).", "Together these used 11 vCPU-minutes."]}}